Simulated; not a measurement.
{"formula": "CuGaO2", "space_group": "R-3m", "property": "the optical frequencies, with the atoms that move in each", "method": {"name": "lattice dynamics at Γ, starting from the crystal as relaxed in optB86b-vdW", "program": "VASP 6.6.1", "run_in": "optB86b-vdW", "as_run": ["VASP calculated the vibrations at Γ from displacements in optB86b-vdW, for the relaxed crystal."], "in_general": "The harmonic frequencies at the zone centre of the primitive cell are calculated in the ground state's own method and magnetic order, for a metal or an insulator. They leave out the longitudinal shift, anharmonicity and the rest of the zone, so they can't show that a crystal is stable. Against 15 or more crystals' measurements, r²SCAN's and HSE06's highest frequency was typically 2 or 3% off, more if soft. Our DFT code gives the force constants, or VASP the forces on displaced atoms, from which our own scripts take them. The scripts impose the crystal's symmetry and the acoustic sum rule, and find the modes."}, "notes": ["VASP calculated the vibrations at Γ from displacements in optB86b-vdW, for the relaxed crystal."], "structure": {"cell": {"a": 2.992, "c": 17.263}, "sites": [["Cu", "3a", 0, 0, 0], ["Ga", "3b", 0, 0, 0.5], ["O", "6c", 0, 0, 0.1077]], "relaxed_in": "optB86b-vdW", "starting_structure": "a calculated one from the Materials Project"}, "values": {"lowest_optical_vibration_at_Γ_in_cm⁻¹": 127, "highest_vibration_at_Γ_without_the_longitudinal_shift_in_cm⁻¹": 693}, "notes_on_the_results": {"notes": ["Optical vibrations at Γ in cm⁻¹, each with the element that has the largest share of its kinetic energy: 127 (×2, 60% Cu), 338 (52% Ga), 355 (×2, 100% O), 373 (×2, 76% O), 605 (80% O), 693 (100% O). In a polar crystal these are the transverse frequencies.", "Each element's frequency in cm⁻¹, if one of its atoms moved in every primitive cell, all in step, with the other atoms held, as a root mean square over sites and directions: Cu 209, Ga 227 and O 454. That leaves out the forces between an atom and its own copies, the nearest 3.0 Å away, so an atom that moved alone could be far faster. The root mean square of all the frequencies at Γ, with the three acoustic ones as zero, is 356 cm⁻¹."]}, "run_times": {"this_calculation": ["VASP, optB86b-vdW forces in one displaced cell for Γ phonons, 4 runs (4 atoms, 432 k-points): 45 to 57 s each on 16 vCPUs, summing to 3.4 min."]}}